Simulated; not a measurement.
{"series": "Asymmetric high-angle grain boundaries in AuAl2 (fluorite)", "what_changes": "the misorientation and the plane, drawn at random from those that fit a small cell, and not from a real film's", "about": "These values are gathered from the members' own records, and the series may have further members that aren't given here. A pair of members is compared in the methods that have both. The methods disagree on it if two put it in opposite orders, each by more than any stated margin, and it's otherwise too close to tell if one is within that margin. Signs are counted likewise. A percentage is null where the mean size is within the margin. Agreement between methods doesn't show that they're right.", "quantities": [{"quantity": "the specific resistance at 300 K, in fΩ m²", "methods_and_checks": ["Plane-wave DFT, of one flat boundary in a small repeat, which r²SCAN relaxed from learned potentials' proposals. A resistance is from the Landauer transmission, and leaves out the perfect crystals' ballistic one. We found no usable measurement of the resistance of a boundary or fault in such a compound. On elemental metals' clean boundaries this method missed its lab check, as in earlier studies, since real polycrystals resisted up to several times as much. These energies haven't been compared with measurements."], "members": [{"member": "asymmetric 27.8° boundary (2 -8 7)/(-10 4 1) (Σ13)", "note": "The disturbed atoms spread over 11 Å, which leaves on average only 4 Å of undisturbed crystal between one boundary and the next, so thicker grains may give other values. In PBEsol and PBEsol+SOC: a crystal's potential in the slab strays from its bulk's by over 0.15 eV somewhere, so the slab may be too short.", "r²SCAN": 1.02, "PBEsol": 0.973, "LAK": 1.03, "PBEsol+SOC": 1.16}, {"member": "asymmetric 35.4° boundary (1 -4 1)/(-11 -4 5) (Σ27)", "note": "In r²SCAN, PBEsol and PBEsol+SOC: a crystal's potential in the slab strays from its bulk's by over 0.15 eV somewhere, so the slab may be too short.", "r²SCAN": 1.17, "PBEsol": 1.11, "LAK": 1.19, "PBEsol+SOC": 1.26}, {"member": "asymmetric 43.2° boundary (5 -8 4)/(-10 -2 1) (Σ35)", "note": "In r²SCAN, PBEsol and PBEsol+SOC: a crystal's potential in the slab strays from its bulk's by over 0.15 eV somewhere, so the slab may be too short.", "r²SCAN": 1.15, "PBEsol": 1.08, "LAK": 1.15, "PBEsol+SOC": 1.3}, {"member": "asymmetric 48.2° boundary (5 -7 1)/(-1 -1 1) (Σ15)", "r²SCAN": 1.46, "PBEsol": 1.4, "LAK": 1.46, "PBEsol+SOC": 1.56}, {"member": "asymmetric 48.9° boundary (1 -4 0)/(-10 -2 7) (Σ51)", "r²SCAN": 1.23, "PBEsol": 1.17, "LAK": 1.24, "PBEsol+SOC": 1.4}, {"member": "asymmetric 61.9° boundary (1 -5 5)/(-7 -1 1) (Σ17)", "r²SCAN": 1.29, "PBEsol": 1.23, "LAK": 1.3, "PBEsol+SOC": 1.64}], "agreement": {"margin": 0.05, "all methods": {"on_each_member's_sign": {"agree": 6, "disagree": 0}, "on_each_pair's_order": {"agree": 12, "disagree": 1, "too_close_to_tell": 2}}, "PBEsol against r²SCAN": {"on_each_member's_sign": {"agree": 6, "disagree": 0}, "on_each_pair's_order": {"agree": 14, "disagree": 0, "too_close_to_tell": 1}, "mean_difference": -0.0595, "mean_absolute_difference_as_percent_of_the_mean_size": 4.9, "mean_absolute_difference_in_changes_between_members_as_percent_of_their_mean_size": 4.3}, "LAK against r²SCAN": {"on_each_member's_sign": {"agree": 6, "disagree": 0}, "on_each_pair's_order": {"agree": 13, "disagree": 0, "too_close_to_tell": 2}, "mean_difference": 0.00833, "mean_absolute_difference_as_percent_of_the_mean_size": 0.7, "mean_absolute_difference_in_changes_between_members_as_percent_of_their_mean_size": 4.9}, "PBEsol+SOC against r²SCAN": {"on_each_member's_sign": {"agree": 6, "disagree": 0}, "on_each_pair's_order": {"agree": 13, "disagree": 1, "too_close_to_tell": 1}, "mean_difference": 0.167, "mean_absolute_difference_as_percent_of_the_mean_size": 13.7, "mean_absolute_difference_in_changes_between_members_as_percent_of_their_mean_size": 56.7}}}, {"quantity": "the energy, in J/m²", "methods_and_checks": ["Plane-wave DFT, of one flat boundary in a small repeat, which r²SCAN relaxed from learned potentials' proposals. A resistance is from the Landauer transmission, and leaves out the perfect crystals' ballistic one. We found no usable measurement of the resistance of a boundary or fault in such a compound. On elemental metals' clean boundaries this method missed its lab check, as in earlier studies, since real polycrystals resisted up to several times as much. These energies haven't been compared with measurements."], "members": [{"member": "asymmetric 27.8° boundary (2 -8 7)/(-10 4 1) (Σ13)", "note": "The disturbed atoms spread over 11 Å, which leaves on average only 4 Å of undisturbed crystal between one boundary and the next, so thicker grains may give other values. In PBEsol and PBEsol+SOC: a crystal's potential in the slab strays from its bulk's by over 0.15 eV somewhere, so the slab may be too short.", "r²SCAN": 0.99, "PBEsol": 0.9, "RPBE": 0.78}, {"member": "asymmetric 35.4° boundary (1 -4 1)/(-11 -4 5) (Σ27)", "note": "In r²SCAN, PBEsol and PBEsol+SOC: a crystal's potential in the slab strays from its bulk's by over 0.15 eV somewhere, so the slab may be too short.", "r²SCAN": 1.07, "PBEsol": 0.98, "RPBE": 0.86}, {"member": "asymmetric 43.2° boundary (5 -8 4)/(-10 -2 1) (Σ35)", "note": "In r²SCAN, PBEsol and PBEsol+SOC: a crystal's potential in the slab strays from its bulk's by over 0.15 eV somewhere, so the slab may be too short.", "r²SCAN": 1.02, "PBEsol": 0.93, "RPBE": 0.82}, {"member": "asymmetric 48.2° boundary (5 -7 1)/(-1 -1 1) (Σ15)", "r²SCAN": 0.95, "PBEsol": 0.85, "RPBE": 0.76}, {"member": "asymmetric 48.9° boundary (1 -4 0)/(-10 -2 7) (Σ51)", "r²SCAN": 1.1, "PBEsol": 1.0, "RPBE": 0.87}, {"member": "asymmetric 61.9° boundary (1 -5 5)/(-7 -1 1) (Σ17)", "r²SCAN": 0.88, "PBEsol": 0.79, "RPBE": 0.7}], "agreement": {"margin": 0.03, "all methods": {"on_each_member's_sign": {"agree": 6, "disagree": 0}, "on_each_pair's_order": {"agree": 12, "disagree": 0, "too_close_to_tell": 3}}, "PBEsol against r²SCAN": {"on_each_member's_sign": {"agree": 6, "disagree": 0}, "on_each_pair's_order": {"agree": 13, "disagree": 0, "too_close_to_tell": 2}, "mean_difference": -0.0933, "mean_absolute_difference_as_percent_of_the_mean_size": 9.3, "mean_absolute_difference_in_changes_between_members_as_percent_of_their_mean_size": 5.4}, "RPBE against r²SCAN": {"on_each_member's_sign": {"agree": 6, "disagree": 0}, "on_each_pair's_order": {"agree": 12, "disagree": 0, "too_close_to_tell": 3}, "mean_difference": -0.203, "mean_absolute_difference_as_percent_of_the_mean_size": 20.3, "mean_absolute_difference_in_changes_between_members_as_percent_of_their_mean_size": 21.5}}}]}